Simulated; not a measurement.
{"formula": "NH4BC4N4", "space_group": "I4_1/a", "property": "refractive index and optical absorption", "method": {"name": "r²SCAN+rVV10 by independent particles, moved to HSE06's gap, without excitons, local fields, phonons or spin–orbit coupling", "program": "dft", "known_error": "In our tests on three crystals of molecules or rare-gas atoms the refractive index was 6 to 9% too high, partly because their relaxed cells are denser than the measured ones."}, "notes": ["The onsets rest on HSE06's gap, which is too narrow in such crystals, and leave out excitons, which lower a real edge and so take back much of that error, or reverse it. In our two tests, that gap lay 0.3 and 0.4 eV above the measured edge of absorption.", "Coordinates of k are in the reciprocal axes of the conventional cell.", "The remaining notes are on the crystal's structure and ground state.", "In a crystal of molecules, the gap in r²SCAN+rVV10 was typically 35 to 45% narrower than by G₀W₀ in our tests."], "values": {"refractive_index_at_long_wavelengths": 1.58, "electronic_permittivity": 2.5, "refractive_index_at_589_nm": 1.6, "refractive_index_at_589_nm_by_polarisation": {"across c": 1.59, "along c": 1.6}, "birefringence_at_long_wavelengths": 0.01, "birefringence_at_589_nm": 0.01, "abbe_number": 49, "onset_of_direct_absorption_at_1_per_μm_eV": 7.81, "onset_above_band_gap_eV": 0.07, "onset_of_direct_absorption_at_10_per_μm_eV": 7.92, "direct_absorption_at_589_nm_per_μm": 0, "efficiency_of_an_ideal_solar_cell_0.5_μm_thick_by_direct_absorption_percent": 0.0}, "structure": {"origin_choice": 2, "cell": {"a": 6.969, "c": 14.326}, "sites": [["C", "16f", 0.1113, 0.1006, 0.1884], ["H", "16f", 0.0776, 0.1592, 0.5829], ["B", "4a", 0, 0.25, 0.125], ["N", "4b", 0, 0.25, 0.625], ["N", "16f", 0.1923, 0.4917, 0.7655]], "relaxed_in": "r²SCAN+rVV10", "starting_structure": "a measured one from the Crystallography Open Database"}, "ground_state": {"method": "r²SCAN+rVV10", "program": "dft", "energy_above_hull_meV_per_atom": 377, "magnetic_order": "none"}, "notes_on_the_results": {"notes": ["Every transition is moved up by 1.18 eV, which makes the least direct gap 7.77 eV, as in HSE06. The band gap in HSE06 is 7.74 eV, and without phonons nothing is absorbed between the two.", "The transition across r²SCAN+rVV10's least direct gap, at a point near k = (0.03, 0.54, 0.05), is weak: its Kane energy 2|p|²/m is 0.03 eV, as a mean over polarisations (0.04 across c and 0.00 along c). The first transition at that point whose mean Kane energy is 1 eV or more lies 0.49 eV higher.", "The polarisations' onsets lie close together: their spread, from where one reaches 1 per μm to where all do, is 0.03 eV.", "Up to 15 eV, the mean ε₂, smoothed by 0.1 eV, has peaks of 8.0 at 8.8 eV, 2.3 at 10.6 eV and 3.0 at 13.5 eV.", "The remaining notes are on the crystal's structure and ground state.", "Its volume ends 7% smaller than in the measured structure from which it began. The calculation leaves out thermal and zero-point expansion."]}, "run_times": {"this_property": ["HSE06 single point with band energies (28 atoms, 16 k-points, bands at 4 k-points): 8 s on 16 vCPUs (AMD EPYC).", "r²SCAN+rVV10 single point with independent-particle optics (28 atoms, 4×4×4 k-mesh, 136 bands, k·p interpolation between the k-points): 22 s on 16 vCPUs (Intel Xeon).", "r²SCAN+rVV10 single point with independent-particle optics (28 atoms, 4×4×4 k-mesh, 1 k-point for the optics, 59 empty bands): 17 s on 16 vCPUs (Intel Xeon).", "Together these used 13 vCPU-minutes."]}}